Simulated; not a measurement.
{"defect": "interstitial H", "place": "4.3 Å into the amorphous SiO₂ from interface 1, strained Si₀.₇₅Ge₀.₂₅(110) under SiO₂", "stack": "SiO₂ on strained Si₀.₇₅Ge₀.₂₅(110)", "series": ["interstitial H beside site 209 in a stack of SiO₂ on Si(110), and in stacks of the same bonding, by the channel's share of Ge", "interstitial H in a stack of SiO₂ on strained Si₀.₇₅Ge₀.₂₅(110), by its depth at interface 1, strained Si₀.₇₅Ge₀.₂₅(110) under SiO₂"], "model": "The clean cell has 231 atoms and is 10.9 × 11.5 Å in the plane. It repeats 19 Å of Si₀.₇₅Ge₀.₂₅ and 12 Å of amorphous SiO₂, with no vacuum. In the plane the Si₀.₇₅Ge₀.₂₅ has r²SCAN's lattice constant of Si (a = 5.444 Å). The alloy has its share of Ge in each plane, at random, but its atoms that bond to the film's anions are all Si, and so are those that bear H. Its band edges are those of a 16-atom cell, which in r²SCAN lay within 0.06 eV (about 10% of the gap) of the mean of six random 64-atom ones. The film is one small, fully bonded network of about 2.3 g/cm³, which stands in for the glass. The channel's atoms with one, two and three bonds to O number 10, 1 and 0 at interface 1, and 10, 0 and 0 at interface 2. The cell has the bonds of a model of SiO₂ on Si(110). That is one of 48 networks that were annealed by switching bonds under a model of springs, with six H atoms on chosen sorts of site. The learned potential PET-MAD relaxed the lowest, and r²SCAN chose among eight for a low energy, a clean gap, a small field in the channel and a usual density. The cell was aged until 47 anneals and pushes with PET-MAD proposed nothing that r²SCAN put 0.01 eV lower. r²SCAN then relaxed its atoms and its period. A real interface has many local structures, and this is only one.", "method": "Plane-wave PAW DFT in our DFT code, with waves that fade out about a cutoff of 510 eV and end at 561, the one k-point (¼, ¼, ¼) and 0.01 eV of Gaussian smearing. The meta-GGA r²SCAN and the screened hybrid HSE06 each relaxed all the atoms, at a fixed lattice. The learned potential PET-MAD, which knows no charge, relaxed 74 starts near this site and proposed 32 forms. Rough neutral single points, and then the relaxed states' orbitals, suggested which charges could be stable with the Fermi level between about -1.6 and 2.5 eV on HSE06's scale below. No charge past ±4 was tried, nor past ±2 in a cell that differs from the clean one only by an O atom or an added H. r²SCAN relaxed the likeliest forms, and some that were built by rule, with the charge +1, 0 or −1. In each charge that it held, it also relaxed any new form among the lowest two that another learned potential found from those forms and 32 or more distortions. That search had two rounds, whose starts and forms are counted together, repeats included. The second had more and other distortions, and handed up to twice as many forms to r²SCAN. In the end each charge's Gaussian was moved across the layers from the defect's centre, by its fitted dipole over that charge and by 4 Å at most. The dipole was fitted again there, and that correction is the one used unless it gave a lower energy. The forms were then ranked again. HSE06 relaxed the lowest of them and further starts, with the charge +1, 0 or −1. Each charge's lowest state was then solved again, in every functional, with a free spin and a search for lower electronic states. A charge counts only if it stays at the defect. Its periodic images are removed by this study's own solution of Komsa and Pasquarello's model, with a Gaussian charge and a fitted dipole between layers of calculated permittivity, lined up at the far atoms. As a check, HSE06 relaxed each state again in a cell of twice the area, without that search. A layer's band edges are calculated apart, in the same functional on a k-mesh, and lined up by the potential at its inner atoms. They are the bulk material's, and lack a thin layer's confinement, though a monolayer's are those of the lone sheet. A crystal's have r²SCAN's shift from spin–orbit coupling, which nothing else has, and a glass's lie in the tails of its bands. No energy has vibrations or temperature.", "known_errors": "Against 10 measured levels of dangling bonds at Si and SiC under SiO₂, HSE06 was 0.58 eV off on average (28% of the gap). That failed our check, as it did no better between like cases than predicting no change. On Si its +1/0 levels were on average 0.31 eV too low (28%), and its 0/−1 levels 0.13 eV too high (12%). On SiC those of a C adatom over a second-layer C, which may not be the measured centre, were 2.01 eV too high (62%). Against 46 measured levels of main-group defects in bulk crystals, placed in the middle of such stacks' channels, HSE06 gave a value for 43, and was 0.13 eV off on average (7% of the gap). That missed our marks, but beat predicting no change between like cases. Against 24 measured levels of transition metals placed likewise, HSE06 was 0.18 eV off on average (13% of the gap). That passed our check. Against 9 measured levels in insulators, which are less surely assigned, HSE06 gave a value for 7, and was 0.54 eV off on average (8% of the insulator's calculated gap), mostly too low. That missed our marks, but beat predicting no change between like cases. Against 36 measured valence offsets at insulators, HSE06 was 0.73 eV off on average (36% of their size), mostly too low. That missed our marks, but beat predicting no change between like cases. HSE06's isotropic hyperfine couplings were a median of 22% from 9 measured ones. That missed our marks, but beat predicting no change between like cases. A 4×4 k-mesh moved r²SCAN's formation energies of seven defects by up to 0.03 eV (about 1%) in a stack on Si that is 12 Å wide, and a Si vacancy's by 0.18 eV (about 5%) in one of 11 Å. The search for forms had one round unless the method says two, and it can miss a lower one, above all in a glass. After one round, a harder search put some charge over 0.1 eV lower in r²SCAN in 18 of 70 random defects, by 0.55 eV on average (19% of those formation energies) and up to 1.3. After two, a third round did so in 8 of 50 others, by 0.47 eV on average (23% of those formation energies) and up to 1.0. A state with fewer than two unpaired electrons had our DFT code's light search for lower electronic states, and its standard one lowered none of 180 such states. In 139 defects, VASP's r²SCAN levels on the same structures differed by 0.02 eV on average (0.8% of the first layer's HSE06 gap).", "notes": ["In HSE06's charge +1 and −1 the defect's rebonding has left Si113 short of a bond, about 5 Å away and 1.2 Å into the Si₀.₇₅Ge₀.₂₅ from interface 1, strained Si₀.₇₅Ge₀.₂₅(110) under SiO₂. A carrier on such an atom counts as staying at the defect, but the place given doesn't follow it there.", "The defect may have further levels in its own layer's wider gap, since a charge whose orbital lies in the bands of Si₀.₇₅Ge₀.₂₅ can't be kept on it here.", "At a level outside the gap of Si₀.₇₅Ge₀.₂₅, one of the two charges would in time give its carrier to those bands. It stays at the defect here, since this thin cell's gap is wider or its own atoms hold it."], "conventions": "Edges, levels and orbitals count from each functional's own valence edge of Si₀.₇₅Ge₀.₂₅, where that layer comes nearest to the defect. A formation energy has the Fermi level there, and exchanges atoms with H₂ molecules. Atoms keep their numbers in the clean stack. The near atoms' places count from the defect's centre, with z across the layers. Each is at its periodic image nearest that, so a bond may cross the cell's edge. An IAO charge is an atom's charge in our DFT code's intrinsic atomic orbitals. A distortion includes any shift of whole layers against each other, which so small a cell can exaggerate.", "band_edges_eV": {"HSE06": {"Si₀.₇₅Ge₀.₂₅": {"valence": 0.0, "conduction": 0.9}, "amorphous SiO₂": {"valence": -3.82, "conduction": 3.66}}, "HISS": {"Si₀.₇₅Ge₀.₂₅": {"valence": 0.0, "conduction": 1.16}, "amorphous SiO₂": {"valence": -4.32, "conduction": 4.22}}, "TASK": {"Si₀.₇₅Ge₀.₂₅": {"valence": 0.0, "conduction": 0.82}, "amorphous SiO₂": {"valence": -3.57, "conduction": 4.93}}, "r²SCAN": {"Si₀.₇₅Ge₀.₂₅": {"valence": 0.0, "conduction": 0.55}, "amorphous SiO₂": {"valence": -3.21, "conduction": 3.15}}, "G₀W₀ from HSE06, in the bulk crystal, on HSE06's scale, with no like correction to the defect's levels": {"known_error": "G₀W₀'s edges aren't shown to be better than the hybrids'. It has no vertex terms or vibrations, its gap of Si is 1.41 eV, or 26% over the 1.12 measured at room temperature, and a start from r²SCAN made seven crystals' gaps 6 to 15% narrower.", "Si₀.₇₅Ge₀.₂₅": {"valence": -0.55, "conduction": 0.61}}}, "lowest held charges as the Fermi level rises through the gap of Si₀.₇₅Ge₀.₂₅": {"HSE06": ["+1", "−1"], "HISS": ["+1", "−1"], "TASK": ["+1", "−1"], "r²SCAN": ["+1", "−1"]}, "charge_transition_levels": [{"charges": "+1/0", "eV": {"HSE06": 1.45, "HISS": 1.53, "TASK": 1.51, "r²SCAN": 1.31}, "against Si₀.₇₅Ge₀.₂₅": {"over the conduction edge": ["HSE06", "HISS", "TASK", "r²SCAN"]}, "in_HSE06": {"both_charges_can_be_the_lowest": false, "mass_weighted_distortion_angstrom_root_u": 6.2, "note": "The two charges differ in their bonds, so the distortion and any relaxation energy include that rebonding, which may have a barrier.", "from the edges of Si₀.₇₅Ge₀.₂₅, eV": {"over_valence": 1.45, "under_conduction": -0.55}, "from the edges of amorphous SiO₂, eV": {"over_valence": 5.26, "under_conduction": 2.21}, "eV in a cell of twice the area": 1.42}}, {"charges": "+1/−1", "eV": {"HSE06": 0.43, "HISS": 0.6, "TASK": 0.27, "r²SCAN": 0.22}, "against Si₀.₇₅Ge₀.₂₅": {"in the gap": ["HSE06", "HISS", "TASK", "r²SCAN"]}, "in_HSE06": {"both_charges_can_be_the_lowest": true, "mass_weighted_distortion_angstrom_root_u": 5.8, "from the edges of Si₀.₇₅Ge₀.₂₅, eV": {"over_valence": 0.43, "under_conduction": 0.47}, "from the edges of amorphous SiO₂, eV": {"over_valence": 4.24, "under_conduction": 3.23}, "eV in a cell of twice the area": 0.42}}, {"charges": "0/−1", "eV": {"HSE06": -0.59, "HISS": -0.32, "TASK": -0.98, "r²SCAN": -0.87}, "against Si₀.₇₅Ge₀.₂₅": {"under the valence edge": ["HSE06", "HISS", "TASK", "r²SCAN"]}, "in_HSE06": {"both_charges_can_be_the_lowest": false, "mass_weighted_distortion_angstrom_root_u": 6.2, "note": "The two charges differ in their bonds, so the distortion and any relaxation energy include that rebonding, which may have a barrier.", "from the edges of Si₀.₇₅Ge₀.₂₅, eV": {"over_valence": -0.59, "under_conduction": 1.49}, "from the edges of amorphous SiO₂, eV": {"over_valence": 3.22, "under_conduction": 4.25}, "eV in a cell of twice the area": -0.58}}], "U = E(q+1) + E(q−1) − 2E(q), in eV, by q": {"0": {"HSE06": -2.04, "HISS": -1.85, "TASK": -2.48, "r²SCAN": -2.19}}, "charge_states": [{"charge": "+1", "formation_energy_eV": {"HSE06": 0.88, "HISS": 0.78, "r²SCAN": 0.95}, "in_HSE06": {"net_spin_moment_mu_B": 0, "atoms": [{"atom": "H232", "bonds_angstrom": {"Si122": 1.469}, "iao_charge": -0.14}, {"atom": "Si113", "bonds_angstrom": {"Si117": 2.316, "Si118": 2.329, "Ge105": 2.389}, "bond_angles_degrees": [109.6, 115.1, 127.2], "iao_charge": 0.17, "iao_charge_in_the_clean_stack": -0.2}, {"atom": "Si122", "bonds_angstrom": {"H232": 1.469, "H123": 1.473, "O189": 1.63, "O228": 1.636}, "bond_angles_degrees": [104.7, 106.4, 109.9, 110.3, 110.4, 115.0], "iao_charge": 1.26, "iao_charge_in_the_clean_stack": 1.2}], "new_bonds_angstrom": {"Si122–H232": 1.47}, "broken_bonds_angstrom": {"Si113–Si122": 3.59}, "largest_move_of_a_host_atom_angstrom": {"within 5 Å": 0.93, "beyond": 0.35}, "included_correction_for_periodic_images_eV": 0.03, "near_atoms_angstrom": {"H232": [0.02, 0.51, -0.6], "Si122": [-0.32, 0.45, -2.03], "H129": [-0.31, 1.79, 1.61], "O178": [1.31, -0.56, 2.38], "O202": [-2.39, -1.36, -0.46], "O189": [0.25, -0.94, -2.67], "O128": [0.14, 2.6, 1.37], "H123": [-1.76, 0.48, -2.33], "O225": [-1.27, -0.36, 2.67], "O160": [2.55, 1.8, 0.51], "O228": [0.3, 1.74, -2.83], "O163": [-3.15, 1.34, 0.18], "Si130": [-3.47, -0.25, 0.03], "Si134": [0.13, -0.47, 3.47], "O165": [3.41, -0.63, 0.73], "Si140": [1.74, 2.79, 1.5], "Si131": [2.91, -0.82, 2.27], "Si113": [-1.04, 0.51, -5.55], "Si117": [-1.98, -1.6, -5.38], "Si118": [-2.12, 2.55, -5.26], "Ge105": [0.67, 0.49, -7.22]}}, "change of HSE06's formation energy in a cell of twice the area, eV": 0.02, "higher_forms_without_the_electronic_search": {"r²SCAN": [{"eV_higher": 0.41, "net_spin_moment_mu_B": 0, "new_bonds_angstrom": {"O178–H232": 1.07}}, {"eV_higher": 0.5, "net_spin_moment_mu_B": 0, "new_bonds_angstrom": {"O178–H232": 1.05}}, {"eV_higher": 0.74, "net_spin_moment_mu_B": 0, "new_bonds_angstrom": {"O182–H232": 0.98}}, {"eV_higher": 2.73, "net_spin_moment_mu_B": 0}]}}, {"charge": "0", "formation_energy_eV": {"HSE06": 2.33, "HISS": 2.31, "r²SCAN": 2.26}, "in_HSE06": {"net_spin_moment_mu_B": 1, "atoms": [{"atom": "H232", "bonds_angstrom": {}, "iao_charge": 0.02}], "largest_move_of_a_host_atom_angstrom": {"within 5 Å": 0.26, "beyond": 0.02}, "hirshfeld_spins": {"H232": 0.8}, "hyperfine_couplings_MHz": [{"atom": "H232", "isotope": "H-1", "isotropic": 1454.3, "principal_values": [1453.2, 1453.7, 1456.1]}, {"atom": "H129", "isotope": "H-1", "isotropic": -6.0, "principal_values": [-17.6, -15.8, 15.5]}, {"atom": "O189", "isotope": "O-17", "isotropic": -9.9, "principal_values": [-13.6, -8.2, -8.0]}, {"atom": "O178", "isotope": "O-17", "isotropic": -7.6, "principal_values": [-10.6, -6.2, -6.1]}], "localised_orbitals": [{"eV": -3.34, "spin": "up", "filling": 1.0, "share_on_the_near_atoms": 0.83, "largest_shares": {"H232": 0.66}}], "included_correction_for_periodic_images_eV": 0.0, "near_atoms_angstrom": {"H232": [0.0, 0.0, 0.0], "H129": [-0.2, 1.71, 1.1], "O189": [0.37, -0.94, -2.51], "O202": [-2.38, -1.35, -0.47], "O178": [1.34, -0.55, 2.39], "H123": [-1.7, 0.45, -2.31], "O128": [0.15, 2.55, 1.38], "O225": [-1.26, -0.36, 2.67], "Si122": [-0.38, 0.43, -2.97], "O228": [0.41, 1.76, -2.5], "O160": [2.57, 1.81, 0.5], "O163": [-3.13, 1.36, 0.18], "Si130": [-3.45, -0.23, 0.01], "Si134": [0.14, -0.45, 3.47], "O165": [3.44, -0.62, 0.74], "Si140": [1.75, 2.78, 1.5], "Si131": [2.94, -0.8, 2.27]}}, "change of HSE06's formation energy in a cell of twice the area, eV": 0.0, "higher_forms_without_the_electronic_search": {"r²SCAN": [{"eV_higher": 0.04, "net_spin_moment_mu_B": 1}]}}, {"charge": "−1", "formation_energy_eV": {"HSE06": 1.73, "HISS": 1.99, "r²SCAN": 1.39}, "in_HSE06": {"net_spin_moment_mu_B": 0, "atoms": [{"atom": "H232", "bonds_angstrom": {"Si122": 1.486}, "iao_charge": -0.21}, {"atom": "Si113", "bonds_angstrom": {"Si117": 2.338, "Si118": 2.357, "Ge105": 2.407}, "bond_angles_degrees": [99.1, 102.7, 109.4], "iao_charge": -0.34, "iao_charge_in_the_clean_stack": -0.2}, {"atom": "Si122", "bonds_angstrom": {"H123": 1.472, "H232": 1.486, "O228": 1.616, "O189": 1.621}, "bond_angles_degrees": [104.0, 104.3, 109.1, 110.3, 111.8, 116.6], "iao_charge": 1.26, "iao_charge_in_the_clean_stack": 1.2}], "new_bonds_angstrom": {"Si122–H232": 1.49}, "broken_bonds_angstrom": {"Si113–Si122": 3.16}, "largest_move_of_a_host_atom_angstrom": {"within 5 Å": 1.03, "beyond": 0.13}, "included_correction_for_periodic_images_eV": 0.03, "near_atoms_angstrom": {"H232": [-0.28, 0.46, -0.45], "H129": [-0.15, 1.78, 0.8], "Si122": [-0.3, 0.41, -1.94], "O189": [0.42, -0.99, -2.3], "O202": [-2.37, -1.35, -0.47], "O178": [1.35, -0.57, 2.37], "O128": [0.16, 2.41, 1.45], "O225": [-1.27, -0.37, 2.65], "H123": [-1.7, 0.44, -2.4], "O228": [0.46, 1.76, -2.4], "O160": [2.58, 1.79, 0.5], "O163": [-3.12, 1.36, 0.18], "Si130": [-3.45, -0.23, 0.0], "Si134": [0.14, -0.45, 3.44], "Si140": [1.74, 2.75, 1.5], "O165": [3.46, -0.62, 0.74], "Si131": [2.95, -0.81, 2.26], "Si113": [-0.7, 0.48, -5.07], "Si117": [-1.98, -1.45, -5.41], "Si118": [-2.08, 2.37, -5.31], "Ge105": [0.55, 0.47, -7.12]}}, "change of HSE06's formation energy in a cell of twice the area, eV": 0.01, "higher_forms_without_the_electronic_search": {"r²SCAN": [{"eV_higher": 0.96, "net_spin_moment_mu_B": 0, "new_bonds_angstrom": {"Si134–H232": 1.53}}, {"eV_higher": 1.08, "net_spin_moment_mu_B": 0, "new_bonds_angstrom": {"Si138–H232": 1.48}}, {"eV_higher": 1.11, "net_spin_moment_mu_B": 0, "new_bonds_angstrom": {"H129–H232": 0.75}, "broken_bonds_angstrom": {"O128–H129": 2.19}}, {"eV_higher": 1.15, "net_spin_moment_mu_B": 0, "new_bonds_angstrom": {"H123–H232": 0.74}, "broken_bonds_angstrom": {"Si122–H123": 2.91}}, {"eV_higher": 1.2, "net_spin_moment_mu_B": 0, "new_bonds_angstrom": {"Si158–H232": 1.5}}, {"eV_higher": 1.41, "net_spin_moment_mu_B": 0, "new_bonds_angstrom": {"Si150–H232": 1.52}}, {"eV_higher": 1.58, "net_spin_moment_mu_B": 0, "new_bonds_angstrom": {"Si159–H232": 1.5}}, {"eV_higher": 1.65, "net_spin_moment_mu_B": 0, "new_bonds_angstrom": {"Si131–H232": 1.5}}, {"eV_higher": 1.85, "net_spin_moment_mu_B": 0, "new_bonds_angstrom": {"Si156–H232": 1.51}}]}}], "agreement_of_the_functionals": {"formation_energies_of_one_sign": "3 of 3"}, "run_times": ["r²SCAN relaxation in our DFT code, 33 runs (231 to 232 atoms): 51 to 597 s each on 16 vCPUs (AMD EPYC, AMD EPYC 9755, AMD EPYC 9R45, Intel Xeon, Intel Xeon 6975P-C, Intel Xeon Platinum 8488C).", "search of the defect's forms with the learned potential PET-MAD, 2 runs (232 atoms): 494 to 656 s each on 16 vCPUs (AMD EPYC).", "r²SCAN single point with a search for lower states in our DFT code, 4 runs (231 to 232 atoms): 155 to 352 s each on 16 vCPUs (AMD EPYC, Intel Xeon).", "r²SCAN rough single points on the proposed forms in our DFT code, 8 runs (232 atoms): 89 to 243 s each on 16 vCPUs (AMD EPYC, Intel Xeon, Intel Xeon 6975P-C).", "relaxations with a learned potential, and not DFT, 6 runs (232 atoms): 8 to 20 s each on one shared H100.", "HSE06 relaxation in our DFT code, 4 runs (231 to 232 atoms): 279 to 907 s each on 16 vCPUs (AMD EPYC, Intel Xeon).", "HSE06 single point with a search for lower states in our DFT code (231 atoms): 31 s on one H200.", "HSE06 single point with a search for lower states in our DFT code, 3 runs (232 atoms): 574 to 649 s each on 32 vCPUs (AMD EPYC, Intel Xeon).", "HISS single point with a search for lower states in our DFT code, 3 runs (232 atoms): 1,034 to 1,147 s each on 32 vCPUs (AMD EPYC 9755).", "HISS single point with a search for lower states in our DFT code (231 atoms): 48 s on one H200.", "TASK single point with a search for lower states in our DFT code, 4 runs (231 to 232 atoms): 124 to 318 s each on 16 vCPUs (AMD EPYC).", "HSE06 relaxation in our DFT code (462 atoms): 39 s on one H200.", "HSE06 relaxation in our DFT code, 3 runs (463 atoms): 36 to 61 s each on one H100."]}